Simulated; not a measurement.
{"formula": "SrBiO(AsO4)", "space_group": "P-1", "property": "band gap under pressure", "method": {"name": "r²SCAN, from cells of slightly less and more volume with the shape and atoms relaxed, at 0 K", "program": "dft", "known_error": "In our tests of r²SCAN on nine mostly stiff crystals without moments, the gap's dE/d ln V was on average 1.0 eV from the measured one and its dE/dP 7 meV per GPa, though a soft crystal's error per GPa can be many times that."}, "notes": ["The slopes leave out spin–orbit coupling, which can change them.", "The remaining notes are on the crystal's structure and ground state.", "With spin–orbit coupling a gap in r²SCAN is usually too narrow, so it needn't be nearer the real one than the gap without."], "caution": "Some of these results are doubtful; see the notes after them.", "structure": {"cell": {"a": 5.859, "b": 7.063, "c": 7.11, "alpha": 105.67, "beta": 110.55, "gamma": 100.45}, "sites": [["Sr", "2i", 0.1816, 0.115, 0.3287], ["Bi", "2i", 0.4087, 0.7448, 0.9646], ["As", "2i", 0.1802, 0.656, 0.3672], ["O", "2i", 0.0433, 0.226, 0.6315], ["O", "2i", 0.0533, 0.4061, 0.2003], ["O", "2i", 0.2602, 0.9941, 0.969], ["O", "2i", 0.3716, 0.6666, 0.6154], ["O", "2i", 0.3885, 0.8006, 0.3034]], "relaxed_in": "r²SCAN", "starting_structure": "a guess, made by putting other elements into another crystal's structure, and relaxing or resizing it with learned potentials"}, "values": {"gap_slope_with_pressure_meV_per_GPa": 16.9, "gap_slope_with_log_volume_eV": -0.66, "least_direct_gap_slope_with_log_volume_eV": -0.66, "hydrostatic_bulk_modulus_GPa": 38.7}, "ground_state": {"method": "r²SCAN", "program": "dft", "energy_above_hull_meV_per_atom": 0, "band_gap_eV": 3.86, "band_gap_with_spin_orbit_eV": 3.56, "magnetic_order": "none"}, "notes_on_the_results": {"notes": ["With 2% less and more volume (steps of 0.02 in ln V), and the shape and atoms relaxed, the pressure changes by +0.80 and −0.75 GPa, which is a bulk modulus of 38.7 GPa. Each 1% of volume changes a by 0.45%, b by 0.30% and c by 0.23%, and the angles too.", "The r²SCAN gap changes by +14 meV when squeezed and by −12 meV when stretched, so dE/d ln V is −0.66 eV and dE/dP is 16.9 meV per GPa.", "The gap stays direct, so the least direct gap has nearly the same slope.", "A slope of under 1 eV in the volume is within the method's error, so even its sign is unsure.", "The remaining notes are on the crystal's structure and ground state.", "Without spin–orbit coupling, a wide gap in r²SCAN of an oxide of Bi is typically within about 10% of the measured edge of absorption."]}, "run_times": {"this_property": ["r²SCAN relaxation in a fixed cell, 11 runs (16 atoms, 180 k-points): from 20 s (2 steps) to 49 s (6 steps) on 16 vCPUs (AMD EPYC), summing to 6.7 min.", "r²SCAN single point with band energies, 3 runs (16 atoms, 36 k-points, bands at 69 k-points): 9 to 16 s each on 16 vCPUs (AMD EPYC), summing to 35 s.", "Together these used 1.9 vCPU-hours."]}}